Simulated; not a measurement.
{"formula": "YBi(AsO4)2", "space_group": "I-4m2", "property": "surface energy and band edges", "of": {"face": "(1 1 0)", "terminations": ["2 O, with YAs at 0.89 Å beneath it as cut", "2 O, with BiAs at 0.93 Å beneath it as cut"]}, "method": {"name": "r²SCAN on a slab, with HSE06 for the band edges that are marked so", "program": "dft", "known_error": "In our tests on ten faces, ionisation energies were on average 0.4 eV off in HSE06 and 0.8 in r²SCAN, and up to 1.1 and 1.7 too low (MgO), and seven faces' affinities 0.3 and 0.4 eV off on average, and up to 0.9 and 1.2; the surface energy is untested."}, "notes": ["The cut breaks 6.2 Bi–O (2.37 Å) and 6.2 Y–O (2.34 Å) bonds per nm², for the two new faces together.", "The slab's two sides differ, so its energy and stress are their means, and any pair of numbers is in the order of the terminations.", "The slab is bare and stoichiometric. A learned potential (PET-OMat) chose its cut and starting positions, from which r²SCAN relaxed it, with its middle held. A reconstruction may have been missed.", "The remaining notes are on the crystal's structure and ground state.", "With spin–orbit coupling a gap in r²SCAN is usually too narrow, so it needn't be nearer the real one than the gap without."], "structure": {"cell": {"a": 7.176, "c": 6.371}, "sites": [["Y", "2a", 0, 0, 0], ["Bi", "2c", 0, 0.5, 0.25], ["As", "2b", 0, 0, 0.5], ["As", "2d", 0, 0.5, 0.75], ["O", "8i", 0.1764, 0, 0.676], ["O", "8i", 0.3171, 0, 0.0825]], "relaxed_in": "r²SCAN", "starting_structure": "a calculated one, made by putting other elements into a structure from the Materials Project or the Crystallography Open Database and relaxing it with the learned potential PET-OMat", "slab": {"atoms": 48, "thickness_A": 20.3, "surface_cell": {"a": 5.99, "b": 5.99, "gamma": 115.8}}}, "values": {"mean_surface_energy_J_per_m2": 0.83, "ionisation_energy_eV": [7.41, 7.77], "electron_affinity_eV": [3.51, 3.86], "ionisation_energy_hse06_eV": [7.99, 8.31], "electron_affinity_hse06_eV": [3.25, 3.57], "mean_tensile_surface_stress_averaged_over_directions_N_per_m": 1.6, "outer_atoms_move_out_from_slab_middle_A": [{"O": 0.07}, {"O": -0.1}]}, "ground_state": {"method": "r²SCAN", "program": "dft", "energy_above_hull_meV_per_atom": 13, "magnetic_order": "none"}, "notes_on_the_results": {"notes": ["The values leave out spin–orbit coupling, which takes the crystal's gap from 3.90 to 3.33 eV, and can move both band edges.", "The remaining notes are on the crystal's structure and ground state.", "Without spin–orbit coupling, a wide gap in r²SCAN of an oxide of Bi is typically within about 10% of the measured edge of absorption."]}, "run_times": {"this_property": ["The learned potential PET-OMat, first guess at the structure, which DFT may not use (12 atoms): 10 s on 4 vCPUs (AMD EPYC).", "The learned potential PET-OMat, screening and relaxations of candidate slabs, 3 runs (at most 128 atoms): from 1.9 min (1 face) to 5.8 min (13 faces) on 16 vCPUs, summing to 11 min.", "r²SCAN relaxation in a fixed cell, 6 runs (9 k-points, cell with vacuum): from 11 s (36 atoms, 6 steps) to 54 s (60 atoms, 6 steps) on 16 vCPUs, summing to 2.5 min.", "r²SCAN single point, 7 runs: from 17 s (12 atoms, 80 k-points) to 59 s (36 atoms, 12 k-points, cell with vacuum) on 4 vCPUs (Intel Xeon), summing to 4.4 min.", "r²SCAN single point, 7 runs (cell with vacuum): from 12 s (48 atoms, 16 k-points) to 44 s (60 atoms, 16 k-points) on 16 vCPUs, summing to 3.5 min.", "r²SCAN single point with band energies, 3 runs (cell with vacuum): from 30 s (48 atoms, 16 k-points, bands at 38 k-points) to 33 s (60 atoms, 12 k-points, bands at 16 k-points) on 16 vCPUs (AMD EPYC), summing to 95 s.", "r²SCAN single point with band energies, 2 runs (12 atoms, bands at 1 k-point): 9 s (32 k-points) and 9 s (45 k-points) on 4 vCPUs (Intel Xeon).", "HSE06 single point with band energies (12 atoms, 32 k-points, bands at 1 k-point): 23 s on 16 vCPUs (AMD EPYC).", "HSE06 single point, 3 runs (36 atoms, cell with vacuum): from 19 s (4 k-points) to 2.1 min (9 k-points) on 16 vCPUs, summing to 4.4 min.", "Together these used 6.5 vCPU-hours.", "These runs were for 3 cuts of its faces together."]}}